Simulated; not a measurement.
{"formula": "YSc3C2Te2", "space_group": "P3m1", "property": "electric field gradients and quadrupole couplings", "method": {"name": "r²SCAN", "program": "dft", "known_error": "In our tests on 74 crystals, 83 quadrupole couplings of various elements lay typically 10% from the measured ones, and within 25% four times in five, though small ones can be far off."}, "notes": ["The gradients are for atoms at rest. Vzz is the tensor's principal value of largest size. A coupling is the size of eQVzz/h, for the isotope's tabulated quadrupole moment Q (Stone, IAEA, INDC(NDS)-0833, 2021). A site's number counts its element's sites in the structure's order.", "Spin–orbit coupling is left out, which can move the gradients at and beside Te. In our tests it moved some heavy elements' by next to nothing, and Bi's in Bi₂Se₃ by over half."], "structure": {"cell": {"a": 3.663, "c": 13.293}, "sites": [["Y", "1a", 0, 0, 0], ["Sc", "1a", 0, 0, 0.325], ["Sc", "1b", "1/3", "2/3", 0.5014], ["Sc", "1b", "1/3", "2/3", 0.8111], ["C", "1c", "2/3", "1/3", 0.4134], ["C", "1c", "2/3", "1/3", 0.9005], ["Te", "1a", 0, 0, 0.6564], ["Te", "1b", "1/3", "2/3", 0.1712]], "relaxed_in": "r²SCAN", "starting_structure": "a calculated one from the Open Quantum Materials Database"}, "values": {"sites": {"Y": {"Vzz_1e21_V_per_m2": 1.76, "asymmetry": 0.0}, "Sc1": {"Vzz_1e21_V_per_m2": 0.79, "asymmetry": 0.0, "Vzz_axis": "along c", "isotope": "45Sc", "quadrupole_coupling_size_MHz": 4.18, "highest_NQR_line_MHz": 0.896}, "Sc2": {"Vzz_1e21_V_per_m2": 0.91, "asymmetry": 0.0, "Vzz_axis": "along c", "isotope": "45Sc", "quadrupole_coupling_size_MHz": 4.86, "highest_NQR_line_MHz": 1.04}, "Sc3": {"Vzz_1e21_V_per_m2": 0.66, "asymmetry": 0.0, "Vzz_axis": "along c", "isotope": "45Sc", "quadrupole_coupling_size_MHz": 3.5, "highest_NQR_line_MHz": 0.75}, "C1": {"Vzz_1e21_V_per_m2": 0.19, "asymmetry": 0.0}, "C2": {"Vzz_1e21_V_per_m2": 0.34, "asymmetry": 0.0}, "Te1": {"Vzz_1e21_V_per_m2": 5.82, "asymmetry": 0.0}, "Te2": {"Vzz_1e21_V_per_m2": 8.17, "asymmetry": 0.0}}}, "ground_state": {"method": "r²SCAN", "program": "dft", "energy_above_hull_meV_per_atom": 48, "magnetic_order": "none"}, "notes_on_the_results": {"notes": ["At Y, C1, C2, Te1 and Te2, a coarser mesh of k-points may change the gradient by up to a quarter, or by 0.04 × 10²¹ V/m² where it is small."]}, "run_times": {"this_property": ["r²SCAN single point with electric field gradients, 2 runs (8 atoms): 6 s (1,445 k-points) and 18 s (3,388 k-points) on 16 vCPUs (AMD EPYC)."]}}